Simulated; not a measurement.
{"material": "amorphous Si₂₀Sb₈Te₇₂", "family": "chalcogenide glasses", "design": {"Ge": 0, "As": 0, "Sb": 8, "Si": 20, "Ga": 0, "chalcogens": {"Te": 100}}, "nominal_atomic_percent": {"Si": 20, "Sb": 8, "Te": 72.0}, "method": "One small cell of this glass, which a learned potential quenched from the melt. r²SCAN-D3 in the DFT code relaxed the atoms without spin, in a cell whose volume the potential had set, and HSE06 was run on the result. A gap lies between a cell's highest filled and lowest empty levels at Γ. The gap without tail states leaves about four orbitals per hundred atoms out of each band. The formation energy is from the elements' crystals, with no correction. The quench is many orders of magnitude faster than any real melt's, and the glass has no hydrogen or pores, so a deposited film may be denser or lighter. This composition may crystallise or unmix when it is really melted. In tests r²SCAN-D3 lowered the potential's resting cells by 20 to 75 meV/atom, so the potential's structures are approximate. No glass with Sb and without Ge was compared with measurements. In such selenides this potential has given Sb four Se at 2.72 Å, where measured Ge–Ga–Sb–Se glasses have three at 2.58 Å, so this network may be its artefact.", "check_against_measurements": "None of these values has been checked against measurements.", "atoms_in_the_cell": {"Sb": 8, "Si": 16, "Te": 59}, "shows_crystalline_order": false, "formation_energy_ev_per_atom": 0.024, "r2scan_gap_ev": 0.923, "r2scan_gap_without_tail_states_ev": 1.274, "hse06_gap_ev": 1.31, "hse06_gap_without_tail_states_ev": 1.676, "relaxation": {"converged": true, "steps": 34, "energy_change_ev": -2.743, "largest_force_left_ev_per_angstrom": 0.013}, "structure_from_the_learned_potential": {"cubic_cell_side_angstrom": 14.462, "positions_angstrom": {"Sb": [[2.866, 5.34, 4.865], [12.737, 11.906, 14.146], [5.778, 6.67, 7.647], [4.908, 13.368, 14.332], [14.096, 12.996, 6.771], [12.733, 9.067, 7.303], [2.973, 8.668, 3.354], [7.948, 4.881, 0.159]], "Si": [[3.828, 12.411, 10.733], [5.975, 13.447, 3.437], [0.989, 2.403, 4.482], [6.593, 5.471, 4.3], [4.667, 5.404, 12.254], [4.4, 9.494, 9.307], [11.517, 4.894, 10.606], [10.325, 5.197, 2.898], [10.122, 5.35, 7.771], [7.556, 11.693, 3.46], [8.177, 13.291, 6.409], [13.389, 7.548, 3.072], [11.604, 9.906, 10.98], [13.975, 0.176, 1.921], [8.923, 5.347, 4.758], [11.856, 2.715, 11.436]], "Te": [[6.086, 0.088, 5.719], [12.658, 3.399, 13.719], [9.741, 12.782, 2.741], [12.14, 0.209, 0.149], [13.619, 1.602, 9.989], [6.416, 6.978, 13.08], [3.317, 2.915, 9.576], [12.243, 12.298, 11.375], [9.1, 5.402, 10.09], [1.703, 13.758, 10.998], [1.722, 9.662, 1.016], [5.202, 3.897, 5.734], [3.697, 12.554, 2.747], [9.89, 1.195, 11.852], [6.769, 2.571, 13.151], [5.584, 4.447, 10.053], [6.012, 7.842, 4.956], [14.459, 7.525, 0.776], [3.17, 7.697, 8.017], [1.274, 4.196, 10.917], [9.558, 3.046, 1.91], [1.561, 1.032, 0.691], [6.653, 9.727, 2.14], [0.965, 4.006, 6.412], [11.372, 9.06, 3.095], [10.411, 9.848, 8.762], [9.431, 3.413, 6.29], [9.999, 11.068, 14.46], [9.573, 7.295, 6.268], [8.441, 13.213, 8.903], [8.637, 1.452, 9.381], [4.204, 11.81, 8.307], [1.769, 0.281, 7.82], [2.464, 6.572, 11.904], [12.165, 10.887, 5.263], [3.532, 10.039, 11.63], [12.671, 6.148, 12.472], [5.77, 5.011, 1.98], [0.074, 10.856, 8.554], [6.607, 11.102, 14.185], [4.182, 3.343, 13.69], [7.891, 10.858, 5.807], [5.674, 13.894, 11.578], [12.567, 5.286, 8.347], [3.259, 10.953, 4.978], [6.792, 8.78, 9.258], [12.714, 5.165, 3.677], [14.27, 12.313, 2.72], [13.153, 1.513, 3.924], [9.818, 9.043, 12.55], [13.694, 8.483, 11.027], [6.529, 0.547, 1.542], [2.531, 0.516, 5.131], [9.857, 7.029, 1.283], [2.113, 3.692, 2.647], [1.522, 12.999, 13.693], [0.607, 8.092, 4.878], [12.137, 0.056, 8.144], [10.135, 14.278, 5.177]]}}, "structure_relaxed_by_dft": {"cubic_cell_side_angstrom": 14.462, "positions_angstrom": {"Sb": [[3.259, 4.929, 4.044], [12.243, 11.261, 14.315], [5.306, 6.878, 7.627], [4.735, 13.629, 0.252], [13.729, 13.614, 7.341], [13.118, 9.581, 7.14], [3.197, 8.649, 3.449], [7.747, 5.236, 14.239]], "Si": [[4.0, 12.589, 10.99], [6.003, 13.486, 3.631], [1.361, 1.925, 4.549], [6.919, 5.539, 4.275], [4.496, 5.5, 11.97], [4.487, 9.959, 9.23], [11.485, 4.766, 10.677], [10.463, 5.184, 2.645], [10.219, 5.043, 7.744], [7.254, 11.464, 3.571], [8.409, 13.272, 6.143], [13.449, 7.552, 3.004], [11.544, 9.961, 10.808], [13.839, 13.923, 2.278], [9.211, 5.198, 4.659], [11.529, 2.745, 11.883]], "Te": [[6.232, 0.047, 5.94], [12.216, 3.395, 14.248], [9.464, 12.073, 2.484], [11.895, 13.919, 0.691], [13.654, 1.615, 11.189], [6.07, 7.154, 13.029], [3.147, 4.171, 8.358], [12.327, 12.171, 11.654], [9.161, 5.517, 10.02], [1.81, 13.823, 11.24], [2.034, 9.703, 1.066], [5.454, 3.886, 5.556], [3.566, 12.911, 3.228], [9.422, 1.288, 11.926], [6.543, 2.879, 13.151], [5.505, 4.334, 9.937], [6.194, 7.819, 5.026], [0.308, 7.57, 0.826], [3.02, 8.666, 7.624], [1.309, 4.574, 10.401], [9.966, 3.017, 1.404], [1.268, 0.265, 0.773], [6.143, 9.603, 2.227], [1.097, 4.145, 5.734], [11.276, 8.899, 3.14], [10.59, 10.203, 8.482], [9.409, 3.185, 6.193], [9.367, 11.094, 14.001], [10.024, 7.019, 6.211], [9.26, 13.385, 8.567], [8.344, 1.554, 9.413], [4.722, 12.38, 8.586], [1.095, 1.098, 8.186], [2.468, 6.873, 11.427], [12.173, 11.355, 5.107], [3.495, 10.153, 11.544], [12.662, 6.28, 12.343], [6.197, 4.594, 2.068], [0.352, 11.291, 8.567], [6.015, 11.152, 14.349], [3.912, 3.609, 13.517], [7.96, 10.794, 5.906], [5.987, 13.682, 12.108], [12.592, 4.603, 8.431], [3.489, 10.842, 5.214], [6.679, 8.756, 9.236], [12.914, 5.075, 3.223], [14.329, 11.637, 3.298], [13.431, 1.31, 3.956], [9.642, 9.007, 12.165], [13.505, 8.318, 10.639], [6.698, 0.557, 1.765], [2.573, 0.263, 6.003], [10.049, 7.193, 1.193], [2.816, 2.542, 2.59], [1.399, 12.443, 13.634], [0.61, 8.12, 4.84], [11.963, 0.324, 9.182], [9.777, 14.268, 4.248]]}}, "run_times": ["a learned potential's quench at 0.5 K/ps in LAMMPS, 4 melts to a run, 4 runs (400 atoms): 8,549 to 8,586 s each on 4 vCPUs (AMD EPYC).", "a learned potential's quench of 6 small cells in LAMMPS (79 atoms): 295 s on 4 vCPUs (AMD EPYC).", "r²SCAN-D3 relaxation, 6 runs (79 to 83 atoms): 109 to 739 s each on 16 vCPUs (AMD EPYC, Intel Xeon).", "r²SCAN-D3 single point, 6 runs (79 to 83 atoms): 10 to 18 s each on 16 vCPUs (AMD EPYC, Intel Xeon).", "HSE06 single point, 6 runs (79 to 83 atoms): 28 to 104 s each on 16 vCPUs (AMD EPYC, Intel Xeon)."]}